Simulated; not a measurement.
{"formula": "CaPd4Sn12", "space_group": "Im-3", "property": "orbital make-up of the electronic states", "method": {"name": "r²SCAN, with Löwdin's projections of the states", "program": "our DFT code", "known_error": "In our tests on 61 crystals, our DFT code and VASP agreed within 0.05 eV on a centre and 1 point on a share nine times in ten, but another choice of orbitals often changes a share by 10 to 60% of itself, and typically moves a centre by 0.1 eV, or by 0.3 for an early metal's d and 0.7 for a metal's p."}, "notes": ["Our DFT code projects the states on free atoms' orbitals, made orthogonal by Löwdin's method, and our own script averages over energy, so counts and shares are approximate.", "A shell's centre is the mean energy of the middle 80% of its filled states, over all its element's atoms, and its marks are the means around their 10% and 90% points. Its count includes its share of the bonds, so a formally empty shell has one too.", "Energies are from the Fermi level, and states are counted down to −12 eV, or −17 for Sn 5s and Sn 5p. A shell may have gaps between its marks, so its centre is a mean and needn't be a level. Weight in a distant band can pull a mark far out, and the centre too.", "Densities of states are of both spins, and are converged to about 5%, except beside narrow peaks and in dips. Those at the Fermi level are averaged over about 0.1 eV, so beside a steep edge they take in its tail.", "The rest of the states lies in shells that aren't named, such as most elements' outer s, or in no orbital, as between the atoms. Most metals' empty p shells aren't projected on, so their neighbours' counts and shares take in part of that weight.", "The empty d shell of Ca is projected on for the shares, and not for the counts.", "The d shell of Ca is wide enough to take in part of the neighbours' states, so its weight at the Fermi level can be too high.", "These states are calculated without spin–orbit coupling, which would split Sn 5p.", "The remaining notes are on the crystal's structure and ground state.", "r²SCAN puts grey tin, the reference for Sn, about 0.1 eV per atom too far below white tin, the metal (against the real difference in Mehl et al., arXiv:2010.07168). So a metal's formation energy can be about 0.1 eV too high for each Sn atom, as our fit to measured intermetallics also finds, with a wide scatter. That changes its energy above the hull only where elemental Sn is a competing phase."], "structure": {"cell": {"a": 9.458}, "sites": [["Ca", "2a", 0, 0, 0], ["Pd", "8c", 0.25, 0.25, 0.25], ["Sn", "24g", 0, 0.1593, 0.3438]], "relaxed_in": "r²SCAN", "starting_structure": "a calculated one from the Alexandria database"}, "values": {"filled_shells": {"Pd 4d": {"electrons_per_atom": 9.3, "centre_eV": -3.66, "lower_mark_eV": -5.1, "upper_mark_eV": -2.4}, "Sn 5s": {"electrons_per_atom": 1.5, "centre_eV": -6.99, "lower_mark_eV": -9.5, "upper_mark_eV": -2.3}, "Sn 5p": {"electrons_per_atom": 2.5, "centre_eV": -2.75, "lower_mark_eV": -7.1, "upper_mark_eV": -0.5}}, "states_at_the_fermi_level_per_eV_per_atom": 0.45, "mean_states_per_eV_per_atom_in_ranges_from_the_fermi_level": {"−1.5 to 0 eV": 0.52, "−0.3 to 0 eV": 0.4, "0 to 0.3 eV": 0.47, "0 to 1.5 eV": 0.33}, "shares_at_the_fermi_level_percent": {"Sn 5p": 79, "Sn 5s": 7, "Pd 4d": 5, "Ca 3d": 4, "the rest": 5}, "states_at_the_fermi_level_per_eV_per_atom_of_its_element": {"Ca 3d": 0.27, "Pd 4d": 0.099, "Sn 5s": 0.047, "Sn 5p": 0.5}}, "ground_state": {"method": "r²SCAN", "program": "our DFT code", "energy_above_hull_meV_per_atom": 55, "magnetic_order": "none"}, "notes_on_the_results": {"notes": ["Within 1.5 eV of the Fermi level the density of states, per eV and atom and averaged over about 0.1 eV, is highest (0.65) at −0.85 eV. Within 1.5 eV of the Fermi level it is lowest (0.15) at +0.95 eV."]}, "run_times": {"this_property": ["Our DFT code, r²SCAN single point with density of states, 2 runs (17 atoms, 6×6×6 k-mesh, 10×10×10 k-mesh for the density of states): 17 to 42 s each on 16 vCPUs.", "Of these, the runs added for the analysis of the shells (methods run: r²SCAN) used 4.5 vCPU-minutes.", "Of these, the runs added for the analysis of the Fermi level (methods run: r²SCAN) used 11 vCPU-minutes.", "A calculation may also rest on runs that weren't added for it."]}}